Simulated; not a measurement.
{"formula": "NiPd4Zn", "space_group": "P4/mmm", "property": "magnetocrystalline anisotropy and orbital moments", "method": {"name": "r²SCAN with spin–orbit coupling, in the projected form, by second variation, summed by tetrahedra", "program": "dft", "known_error": "On 20 ferromagnetic metals in our tests, given their measured structures and orders, it had the measured easy direction for 16 and the anisotropy constant within a factor of two for 10, but another order can reverse its sign. r²SCAN has no unique form for spins that can tilt. On 60 random magnets with small cells, in the DFT code but with smearing, older PAW data and coarser k-meshes, the spin–orbit part in its multicollinear form, which we trust less, differed from the projected form's by a median of 21%, and had the other sign for 6. In the projected form, second variation came within 10% of self-consistent runs for 56 of the 58 of those that had both."}, "notes": ["The anisotropy is for 0 K, and includes the dipolar energy. We haven't tested the orbital moments against measurements.", "An element's sites are numbered as they come in the structure.", "The remaining notes are on the crystal's structure and ground state.", "r²SCAN can give a metal moments that are too large, or that the real one lacks, and can choose the wrong order."], "caution": "The crystal's structure or ground state is in some doubt; see the notes after the results.", "values": {"anisotropy_constant_MJ_per_m3": -0.56, "anisotropy_energy_meV_per_magnetic_atom": -0.29, "easy_plane_at_right_angles_to": "c", "direction_is_clear_of_the_k_point_error": true, "orbital_moments_μB": {"spins along c": {"Ni": 0.068, "Pd1": 0.006, "Pd2": 0.029}, "spins along a": {"Ni": 0.075, "Pd1": 0.003, "Pd2": 0.03}}}, "structure": {"cell": {"a": 2.825, "c": 10.477}, "sites": [["Ni", "1a", 0, 0, 0], ["Pd", "2g", 0, 0, 0.342], ["Pd", "2h", 0.5, 0.5, 0.1536], ["Zn", "1d", 0.5, 0.5, 0.5]], "relaxed_in": "r²SCAN", "starting_structure": "a calculated one from the Alexandria database"}, "ground_state": {"method": "r²SCAN", "program": "dft", "energy_above_hull_meV_per_atom": 16, "magnetic_order": "antiferromagnetic", "kind_of_order_is_decided_in_this_method": false}, "notes_on_the_results": {"notes": ["In the calculated order, spins are parallel out to 10.19 Å, and opposed in all of the Ni–Ni pairs at 10.48 Å and in all at 10.85 Å. The real crystal's pattern can be another.", "Spin–orbit coupling is added to the collinear state by second variation. In r²SCAN the spin moments within atomic spheres are Ni ±1.13, Pd1 ±0.05, Pd2 ±0.27 μB.", "The spins lie in the plane at right angles to c. Along c they cost 0.292 meV per magnetic atom more, so K = −0.56 MJ/m³, to within about 0.02 from the k-points and how they are summed.", "In meV per magnetic atom, the energy along a less that along c is made of −0.259 from spin–orbit coupling in second variation with smearing, −0.008 from removing the smearing and −0.025 from the dipolar fields between the atoms (without a sample's shape). Half the change in each element's spin–orbit energy is Ni +0.001, Pd −0.248, Zn +0.001. That splits what two elements cause together equally between them, and would add up to the first part if second order were exact.", "Orbital moments are means over a site's atoms, projected on orthogonalised (Löwdin) atomic orbitals, in second variation, and positive where parallel to the atom's spin.", "The dipolar part is summed over the spin density of the run without spin–orbit coupling. It leaves out each atom's field on itself, taking an atom to be all the points that lie nearest to it.", "In its projected form, r²SCAN sees the spin density only along the direction that is being tested, so a tilt of the spins away from that direction has no exchange field.", "By the DFT code's own check, the state without spin–orbit coupling may be unstable. No lower one was sought, and it could have another anisotropy.", "The finest k-mesh has 1,936 points. The directions' energies are summed on it by tetrahedra, which have no smearing but converge more slowly with the k-mesh. The density, the spin and orbital moments and the elements' shares have a Gaussian smearing of 0.1 eV. The PAW data and the cutoff, of 528 eV, are the defaults of the DFT code.", "The remaining notes are on the crystal's structure and ground state.", "The magnetic order is undecided, since the lowest states are too close to rank with confidence."]}, "run_times": {"this_property": ["r²SCAN single point (12 atoms, 242 k-points, spin-polarised): 14 s on 4 vCPUs (Intel Xeon).", "NumPy and SciPy, dipolar sum over the spin density: 4 s on 4 vCPUs (Intel Xeon).", "r²SCAN single point with force-theorem magnetic anisotropy, continued from the converged state, 2 runs (12 atoms, 242 k-points, spin-polarised): 57 s and 3.0 min (1,936-point k-mesh for the non-self-consistent bands) on 4 vCPUs (Intel Xeon).", "Together these used 17 vCPU-minutes."]}}